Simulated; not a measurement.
{"formula": "Mn3Ga2Br8", "space_group": "C2/m", "property": "relaxed structure and formation energy", "method": {"name": "r²SCAN+U+rVV10 (U = 1.7 eV on Mn)", "program": "dft", "known_error": "On oxides and halides with a U in our tests, it missed measured formation enthalpies by 0.03 eV per atom and volumes by 2% on average. Its competing phases and elements may have used any of our builds. Put on one zero, their energies agreed within 0.13 meV per atom in nine of ten, but about one magnetic run in fifty ended in another state."}, "notes": ["A learned potential took the relaxation's first steps, and DFT finished it. No distortion of lower symmetry was looked for, except any that an order of spins or orbitals brings, so the crystal may be unstable against one.", "The hull is built from a list of measured and predicted phases of these elements, in the same method. Most of those were relaxed by a learned potential and then loosely by DFT, which in a few left the potential's cell as it was.", "The energies of the metals with a U, and of O₂, F₂ and Cl₂, each have a shift that is fitted to measured formation enthalpies.", "A label such as Mn1 counts that element's sites, in the structure's order.", "The formation energy is relative to Mn's fitted energy, α-Ga and solid Br₂.", "Our list of phases has no other structure of this formula, so none was compared.", "Its gap is called direct or indirect in the zone of the magnetic cell, which is twice as large as the crystal's primitive cell and folds its bands.", "In our tests on five chlorides and bromides, the gap in r²SCAN with a U was up to 1.5 eV too narrow.", "r²SCAN+U+rVV10 can choose the wrong magnetic order, or give one to a crystal that really has none."], "structure": {"cell": {"a": 15.141, "b": 7.805, "c": 6.82, "beta": 107.8}, "sites": [["Mn", "2a", 0, 0, 0], ["Mn", "4h", 0, 0.2587, 0.5], ["Ga", "4i", 0.2709, 0, 0.8415], ["Br", "4i", 0.1038, 0, 0.4017], ["Br", "4i", 0.3876, 0, 0.5593], ["Br", "8j", 0.1036, 0.2404, 0.8983]], "relaxed_in": "r²SCAN+U+rVV10 (U = 1.7 eV on Mn)", "before_relaxation": {"source": "a guess, made by putting other elements into a known structure and scaling its cell", "space_group": "C2/m", "cell": {"a": 15.921, "b": 7.832, "c": 6.734, "beta": 107.81}, "sites": [["Mn", "2a", 0, 0, 0], ["Mn", "4h", 0, 0.2578, 0.5], ["Ga", "4i", 0.2771, 0, 0.8374], ["Br", "4i", 0.094, 0, 0.3984], ["Br", "4i", 0.3985, 0, 0.5509], ["Br", "8j", 0.0939, 0.2301, 0.8891]]}}, "values": {"formation_energy_eV_per_atom": -0.986, "energy_above_hull_meV_per_atom": 79, "band_gap_eV": 3.27, "gap_is_direct": false, "least_direct_gap_eV": 3.35, "density_g_per_cm3": 4.08, "volume_Å3_per_atom": 29.52, "magnetic_order": "antiferromagnetic", "kind_of_order_is_decided_in_this_method": true, "net_moment_μB_per_formula_unit": 0.0, "dimensions_of_bonding": 3, "is_polar": false, "nearest_neighbours_Å": {"Mn–Br": 2.65, "Ga–Br": 2.97}, "neighbours": {"Mn1": "6 Br (4 at 2.67 and 2 at 2.71 Å) [MnBr₆ octahedron, angles 87 to 93°]", "Mn2": "6 Br (2 at 2.65, 2 at 2.69 and 2 at 2.76 Å) [MnBr₆ octahedron, angles 85 to 95°]", "Ga": "6 Br at 2.97 to 3.28 Å [GaBr₆ trigonal prism]", "Br1": "3 Mn (1 at 2.71 and 2 at 2.76 Å) and 1 Ga at 3.28 Å", "Br2": "2 Mn at 2.65 Å (91° apart) and 1 Ga at 2.98 Å", "Br3": "2 Mn at 2.67 and 2.69 Å (95° apart) and 2 Ga at 2.97 and 3.27 Å"}, "shortest_distances_of_other_pairs_Å": {"Mn–Mn": 3.77}, "lowest_mixture_of_other_formulas": [{"formula": "MnBr2", "space_group": "P-3m1", "share_of_atoms": 0.692, "formation_energy_eV_per_atom": -1.259, "structure_is_from": "the Materials Project"}, {"formula": "GaBr2", "space_group": "C2/m", "share_of_atoms": 0.231, "formation_energy_eV_per_atom": -0.838, "structure_is_from": "Alexandria"}, {"formula": "Ga", "share_of_atoms": 0.077}], "energy_above_that_mixture_meV_per_atom": 79}, "notes_on_the_results": {"notes": ["Through its 6 Br, Mn1 shares edges with 4 Mn and 2 Ga, and corners with 6 Ga. Through its 6 Br, Mn2 shares edges with 4 Mn and 2 Ga, and corners with 4 Ga. Through its 6 Br, Ga shares edges with 3 Mn and 2 Ga, and corners with 7 Mn.", "Occupations of the d shells' natural orbitals, out of 1 for each spin, with U = 1.7 eV on Mn: Mn1, majority 1.00 × 3, 0.99 × 2 and minority 0.11, 0.10, 0.03, 0.02 × 2; Mn2, majority 1.00 × 5 and minority 0.10 × 2, 0.03, 0.02 × 2."]}, "run_times": {"relaxation_and_ground_state": ["The learned potential PET-OMat, first guess at the structure, which DFT may not use (13 atoms): 9 s on 4 vCPUs (Intel Xeon).", "r²SCAN+U+rVV10 single point, 5 runs (13 atoms, spin-polarised): from 14 s (24 k-points, light settings) to 25 s (30 k-points) on 4 vCPUs (Intel Xeon), summing to 87 s.", "r²SCAN+U+rVV10 single point, 10 runs (spin-polarised, light settings): from 6 s (26 atoms, 12 k-points) to 23 s (26 atoms, 15 k-points) on 16 vCPUs (Intel Xeon), summing to 1.8 min.", "r²SCAN+U+rVV10 relaxation, 5 runs (spin-polarised): from 18 s (13 atoms, 120 k-points, 2 steps) to 64 s (26 atoms, 64 k-points, 4 steps) on 16 vCPUs (Intel Xeon), summing to 3.2 min.", "r²SCAN+U+rVV10 single point with band energies, 3 runs (26 atoms, 64 k-points, spin-polarised): from 78 s (bands at 63 k-points) to 2.3 min (bands at 59 k-points) on 16 vCPUs (Intel Xeon), summing to 5.4 min.", "Together these used 2.9 vCPU-hours."]}}